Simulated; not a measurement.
{"formula": "ZrGeTe4", "space_group": "Cmc2_1", "property": "point defect", "of": {"defect": "I on Te's site", "site": ["Te", "4a", 0, 0.2217, 0.4233]}, "method": {"name": "r²SCAN+rVV10 supercell at one k-point, searched from several starting structures in PBEsol, corrected for its size, and set against HSE06's band edges", "program": "VASP 6.6.1, with our DFT code for the band edges and the permittivity, and pydefect 0.10.1 for the correction"}, "notes": ["Charges from +3 to −1 were calculated, in a supercell of 48 atoms whose images lie 10.1 Å apart. There, at one mean-value k-point, away from Γ, VASP relaxed 18 defect structures with PBEsol, and then, with r²SCAN+rVV10, the best at each charge that the defect held. A relaxation stops, often at its first step in the second functional, once it is predicted to gain under 4 meV more in the first or 8 meV in the second, and that gain is counted. One that runs out of steps may have up to 50 meV left. The size correction (after Kumagai and Oba) uses a static permittivity of 11 to 21 by axis. Of three sites it is on the one that is lowest at a charge of +1, by 0.17 and 0.54 eV in PBEsol. Its other charges were started only there, and on another site its levels may differ. Of the four sites that Te has, only three were calculated.", "I₂ is taken as no richer than at 1000 K and 1 bar, and all else is at 0 K.", "Only the nearest neighbours are listed, so longer bonds may be left out."], "caution": "Some of these results are doubtful; see the notes after them.", "values": {"host_band_gap_eV": 0.75, "stable_charges": [1, 0], "transition_levels": [{"charges": "+1/0", "above_valence_band_eV": 0.72, "below_conduction_band_eV": 0.02, "kind": "shallow donor"}], "formation_energy_with_fermi_level_at_valence_band_top_eV": {"+1": 0.65, "0": 1.37}, "formation_energy_with_fermi_level_in_mid_gap_eV": 1.02, "growth_for_these_energies": {"favours_the_defect": "most", "chemical_potentials_from_elements_at_0_K_eV": {"I": -1.06, "Te": -0.22}, "in_equilibrium_with": ["elemental Ge", "I₂ gas at 1000 K and 1 bar", "solid ZrTe₂ from the Materials Project"]}}, "structure": {"cell": {"a": 4.007, "b": 16.194, "c": 11.078}, "sites": [["Zr", "4a", 0, 0.1529, 0], ["Ge", "4a", 0, 0.2716, 0.1911], ["Te", "4a", 0, 0.1208, 0.7264], ["Te", "4a", 0, 0.2217, 0.4233], ["Te", "4a", 0, 0.3994, 0.6859], ["Te", "4a", 0, 0.4815, 0.4698]], "relaxed_in": "r²SCAN+rVV10", "starting_structure": "a measured one from the Crystallography Open Database"}, "ground_state": {"method": "r²SCAN+rVV10", "program": "our DFT code", "energy_above_hull_meV_per_atom": 0, "magnetic_order": "none"}, "notes_on_the_results": {"notes": ["Aligned by the mean electrostatic potential, HSE06's valence-band top lies 0.15 eV below r²SCAN+rVV10's, and its conduction-band bottom 0.15 eV above r²SCAN+rVV10's, whose gap is 0.45 eV with the supercell's settings. These values leave out spin–orbit coupling, which narrows the ground state's gap by 0.09 eV. Unless it is said below, a deep level stays put while those edges move, so its depth changes by that edge's shift.", "The level (+1/0) is shallow: no deeper state of its electron was found by a search that began in PBEsol, and a hydrogen-like model with a calculated band mass of 0.39 free-electron masses binds it by roughly 0.021 eV.", "At a charge of +1, it has 1 Ge at 2.87 Å and 2 Zr at 3.03 Å, where Te had 1 Ge at 2.70 Å and 2 Zr at 2.98 Å.", "With the Fermi level at the valence-band top, the formation energy is 2.16 eV at a charge of −1. By these runs that charge is never stable, and in a larger cell the defect may not keep it.", "The remaining notes are on the crystal's structure and ground state.", "In r²SCAN+rVV10, a gap as narrow as this crystal's is often half the real one, or less."], "on_the_method": {"known_error": "Twenty donors' levels were 0.15 eV from measured ones on average, but the seven deeper than 0.1 eV were 0.4 off and the worst 1.4; formation energies were 0.5 eV off for Schottky and Frenkel pairs, nearly all in halides, and a like calculation of neutral oxygen vacancies was 0.8 eV off."}}, "run_times": {"this_property": ["Our DFT code, r²SCAN single point, 2 runs (12 atoms): 9 s (24 k-points) and 18 s (120 k-points) on 4 vCPUs (AMD EPYC).", "Our DFT code, r²SCAN single point with band energies (12 atoms, 81 k-points, bands at 100 k-points): 24 s on 16 vCPUs (AMD EPYC).", "Our DFT code, r²SCAN single point with band energies (12 atoms, 81 k-points, bands at 18 k-points): 30 s on 4 vCPUs (AMD EPYC).", "Our DFT code, HSE06 single point with band energies (12 atoms, 81 k-points, bands at 4 k-points): 2.9 min on 32 vCPUs (AMD EPYC).", "Our DFT code, r²SCAN single point with band energies (12 atoms, 81 k-points, bands at 4 k-points): 23 s on 4 vCPUs (AMD EPYC).", "Our DFT code, r²SCAN DFPT Γ-point phonons, permittivity and Born charges with their ground state (12 atoms, 120 k-points, further k-points of its own for the field's response): 3.2 min on 16 vCPUs (AMD EPYC).", "pydefect, finite-size charge corrections, 17 runs: 2 to 3 s each on 4 vCPUs (AMD EPYC), summing to 36 s.", "Its runs, timed or not, include those on the perfect crystal, and any on an element, but not those behind its hull of competing phases."]}}